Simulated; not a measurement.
{"formula": "La4IrAsTe2", "space_group": "P2/m", "property": "Mössbauer parameters", "of": {"nucleus": "193Ir"}, "method": {"name": "r²SCAN+rVV10", "program": "dft", "known_error": "These runs use the DFT code's usual PAW data, as the ground state did."}, "notes": ["The hyperfine field rests on the calculated magnetic order, leaves out its orbital and dipolar parts, which can be as large, and isn't given as a value. It has hardly been tested at this nucleus, and may be several times off.", "Spin–orbit coupling is left out, which can move the gradients at and beside Ir and Te. In our tests it moved some heavy elements' by next to nothing, and Bi's in Bi₂Se₃ by over half.", "The gradients are those of the magnetic state, whose order, uneven filling of the orbitals or slight distortion can give a site a gradient or an asymmetry that the structure's symmetry forbids."], "caution": "The crystal's structure or ground state is in some doubt; see the notes after the results.", "structure": {"cell": {"a": 7.602, "b": 4.371, "c": 7.868, "beta": 107.37}, "sites": [["La", "2m", 0.239, 0, 0.7905], ["La", "2n", 0.2372, 0.5, 0.22], ["Ir", "1a", 0, 0, 0], ["As", "1e", 0.5, 0.5, 0], ["Te", "1f", 0, 0.5, 0.5], ["Te", "1g", 0.5, 0, 0.5]], "relaxed_in": "r²SCAN+rVV10", "starting_structure": "a calculated one from the Alexandria database"}, "values": {"sites": {"Ir": {"isomer_shift_mm_per_s": 3.57, "quadrupole_splitting_mm_per_s": 6.87, "Vzz_1e21_V_per_m2": 43.7, "asymmetry": 0.34, "Vzz_axis": "towards a neighbouring La", "contact_hyperfine_field_T": null}}}, "ground_state": {"method": "r²SCAN+rVV10", "program": "dft", "energy_above_hull_meV_per_atom": 34, "magnetic_order": "ferromagnetic", "kind_of_order_is_decided_in_this_method": false}, "notes_on_the_results": {"notes": ["The parameters are for atoms at rest. Velocities are for the γ ray of 73 keV. The splitting has the sign of eQVzz, for the ground level's tabulated quadrupole moment Q of +751 mb (Stone, IAEA, INDC(NDS)-0833, 2021).", "At Ir the calculation gives a contact hyperfine field of −18.3 T, counted as positive along the crystal's net spin moment.", "By Löwdin's projections in the DFT code, Ir's d orbitals hold 8.13 electrons, and dxy + dx²−y² − (dxz + dyz)/2 − dz² is +0.12, with z along the axis of Vzz. These counts move charge from anions to cations, so they compare only between sites with like neighbours, and to about 0.03 electron. A positive imbalance makes Vzz more positive, but uneven p orbitals, which aren't counted, often outweigh it.", "The isomer shift is against Ir metal, from the density at the nucleus by a straight line that is fitted to the measured shifts of 7 sites. So few sites make the known error itself unsure, and five of them are complex ions, which we calculated in salts of our own choice.", "The remaining notes are on the crystal's structure and ground state.", "The magnetic order is undecided, since the lowest states are too close to rank with confidence. DFT often gives a metal weak moments that the real one lacks, so this one's may not be real."]}, "run_times": {"this_property": ["r²SCAN+rVV10 single point with electric field gradients (8 atoms, 1,620 k-points, spin-polarised): 6.6 min on 16 vCPUs (Intel Xeon).", "r²SCAN+rVV10 single point with electric field gradients on a coarser k-mesh as a check (8 atoms, 770 k-points, spin-polarised): 1.9 min on 16 vCPUs (Intel Xeon).", "r²SCAN+rVV10 single point (8 atoms, 384 k-points, spin-polarised): 61 s on 16 vCPUs (AMD EPYC).", "Together these used 2.5 vCPU-hours."]}}